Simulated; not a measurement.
{"formula": "Bi3In5S12", "space_group": "C2/m", "property": "point defect", "of": {"defect": "F on S's site", "site": ["S", "4i", 0.193, 0, 0.3482]}, "method": {"name": "HSE06 supercell at one k-point, with the atoms held where r²SCAN left them after a search in PBEsol, and corrected for its size", "program": "VASP 6.6.1, with our DFT code for the band gap and the permittivities, and pydefect 0.10.1 for the correction"}, "notes": ["Charges from +1 to −1 were calculated, in a supercell of 120 atoms whose images lie 11.7 Å apart. There, at one mean-value k-point, away from Γ, VASP relaxed twelve defect structures with PBEsol, and then, with r²SCAN, the best at each charge that the defect held. A relaxation stops, often at its first step in the second functional, once it is predicted to gain under 4 meV more in the first or 8 meV in the second, and that gain is counted. One that runs out of steps may have up to 50 meV left. The size correction (after Kumagai and Oba) uses a static permittivity of 28 to 62 by axis. Of three sites it is on the one that is lowest at a charge of +1, by 0.38 and 0.40 eV in PBEsol. Its other charges were started only there, and on another site its levels may differ. Of the twelve sites that S has, only three were calculated.", "Only the nearest neighbours are listed, so longer bonds may be left out.", "The remaining notes are on the crystal's structure and ground state.", "With spin–orbit coupling a gap in r²SCAN is usually too narrow, so it needn't be nearer the real one than the gap without."], "caution": "Some of these results are doubtful; see the notes after them.", "values": {"host_band_gap_eV": 2.09, "stable_charges": [1, 0], "further_charges_may_be_stable": true, "transition_levels": [{"charges": "+1/0", "above_valence_band_eV": null, "below_conduction_band_eV": null}]}, "structure": {"cell": {"a": 33.423, "b": 3.892, "c": 14.464, "beta": 90.36}, "sites": [["Bi", "4i", 0.1344, 0, 0.4855], ["Bi", "4i", 0.3228, 0, 0.7699], ["Bi", "4i", 0.447, 0, 0.2902], ["In", "2a", 0, 0, 0], ["In", "2c", 0, 0, 0.5], ["In", "4i", 0.0698, 0, 0.22], ["In", "4i", 0.2179, 0, 0.9161], ["In", "4i", 0.3264, 0, 0.2799], ["In", "4i", 0.4022, 0, 0.0059], ["S", "4i", 0.0057, 0, 0.3187], ["S", "4i", 0.0621, 0, 0.9013], ["S", "4i", 0.1144, 0, 0.6816], ["S", "4i", 0.1251, 0, 0.1028], ["S", "4i", 0.193, 0, 0.3482], ["S", "4i", 0.2217, 0, 0.7372], ["S", "4i", 0.2277, 0, 0.0902], ["S", "4i", 0.3185, 0, 0.4591], ["S", "4i", 0.3376, 0, 0.1016], ["S", "4i", 0.397, 0, 0.6897], ["S", "4i", 0.4472, 0, 0.4729], ["S", "4i", 0.4661, 0, 0.8947]], "relaxed_in": "r²SCAN", "starting_structure": "a calculated one from the Materials Project"}, "ground_state": {"method": "r²SCAN", "program": "our DFT code", "energy_above_hull_meV_per_atom": 10, "magnetic_order": "none"}, "notes_on_the_results": {"notes": ["VASP then ran HSE06 on two of the defect's structures and on the perfect cell, with the atoms held. Those are the states that were stable in r²SCAN or might become so, and the hybrid hasn't tested any other charge. The valence-band top is the perfect cell's highest level, moved by r²SCAN's step from its k-point to the true top, and the gap of 2.1 eV is HSE06's by our DFT code. These values leave out spin–orbit coupling, which narrows the ground state's gap by 0.12 eV.", "As the Fermi level rises through the gap, the defect's charge goes from +1 to 0. (+1/0) isn't settled: at a charge of 0, the search for a trapped electron found only one that has at most a quarter of its orbital on any one atom, and whose depth this method can't give. It isn't known whether the defect can turn negative.", "Counting from the valence-band top, the study from r²SCAN's energies, in the same gap, has (+1/0) not settled.", "At a charge of +1, it has 2 Bi at 2.32 Å, where S had 3 Bi at 2.64 to 2.80 Å (of which 1 Bi is now 3.53 Å away), and lies 0.8 Å off the site.", "In HSE06 some of the charge is in a band at a charge of 0, so that state is left out.", "At a charge of −1 the extra electrons spread widely from each of the search's usual starting structures that settled in PBEsol, whose conduction band lies too low. A DX centre isn't ruled out.", "These further numbers aren't settled. A state at a charge of 0 isn't counted, since some of the charge is in a band. If it is counted, then by HSE06's own states, at +1 and 0, (+1/0) lies 0.02 eV inside the conduction band. The energy of an electron in a wide orbital depends on the cell. At its one k-point, the perfect crystal's lowest empty level lies 0.16 eV above the conduction-band bottom, and the electron gains up to 0.05 eV by exchange with itself.", "The remaining notes are on the crystal's structure and ground state.", "The ground state's band edges weren't searched for again with spin–orbit coupling, so its gap with that may be too wide.", "Spin–orbit coupling narrows the gap in r²SCAN little, if at all. In our tests on such compounds of Pb, Bi or Po, that gap was typically 20 to 30% narrower than HSE06's, which may itself be too wide."], "on_the_method": {"known_error": "Twenty donors' levels were 0.13 eV from measured ones on average, but the eight deeper than 0.1 eV were 0.3 off and the worst 1.2."}}, "run_times": {"this_property": ["Our DFT code, r²SCAN single point (40 atoms, 20 k-points): 7 s on 16 vCPUs (AMD EPYC).", "Our DFT code, HSE06 single point with band energies (40 atoms, 10 k-points, bands at 4 k-points): 4.7 min on 32 vCPUs (AMD EPYC).", "Our DFT code, r²SCAN single point with band energies (40 atoms, 40 k-points, bands at 4 k-points): 12 s on 16 vCPUs (AMD EPYC).", "Our DFT code, r²SCAN DFPT Γ-point phonons, permittivity and Born charges with their ground state (40 atoms, 40 k-points, further k-points of its own for the field's response): 10 min on 16 vCPUs (AMD EPYC).", "Our DFT code, r²SCAN DFPT Γ-point phonons with their ground state (40 atoms, 96 k-points): 39 min on 16 vCPUs (AMD EPYC).", "pydefect, finite-size charge corrections, 15 runs: 2 to 4 s each on 4 vCPUs, summing to 34 s.", "Its runs, timed or not, include those on the perfect crystal, and the semilocal search for the defect's structures."]}}